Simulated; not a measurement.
{"formula": "C10H18P2Pb", "space_group": "C2/c", "property": "orbital make-up of the electronic states", "method": {"name": "r²SCAN+rVV10, with Löwdin's projections of the states", "program": "our DFT code", "known_error": "In our tests on 61 crystals, our DFT code and VASP agreed within 0.05 eV on a centre and 1 point on a share nine times in ten, but another choice of orbitals often changes a share by 10 to 60% of itself, and typically moves a centre by 0.1 eV, or by 0.3 for an early metal's d and 0.7 for a metal's p."}, "notes": ["Our DFT code projects the states on free atoms' orbitals, made orthogonal by Löwdin's method, and our own script averages over energy, so counts and shares are approximate.", "A shell's centre is the mean energy of the middle 80% of its filled states, over all its element's atoms, and its marks are the means around their 10% and 90% points. Its count includes its share of the bonds, so a formally empty shell has one too.", "The shares of the highest filled and the lowest empty state are means over any states that are degenerate with them. Those within 0.3 eV can differ, since a flatter band nearby can outweigh that state.", "The rest of the states lies in shells that aren't named, such as most elements' outer s, or in no orbital, as between the atoms.", "These states are calculated without spin–orbit coupling, which would split Pb 6p.", "The remaining notes are on the crystal's structure and ground state.", "In a crystal of molecules, the gap in r²SCAN+rVV10 was typically 35 to 45% narrower than by G₀W₀ in our tests.", "With spin–orbit coupling a gap in r²SCAN+rVV10 is usually too narrow, so it needn't be nearer the real one than the gap without."], "structure": {"cell": {"a": 19.523, "b": 5.924, "c": 10.453, "beta": 95.58}, "sites": [["Pb", "4e", 0, 0.1006, 0.25], ["C", "8f", 0.0581, 0.2816, 0.7948], ["C", "8f", 0.1321, 0.3001, 0.8502], ["C", "8f", 0.1418, 0.1881, 0.9827], ["C", "8f", 0.1518, 0.4493, 0.3661], ["C", "8f", 0.1798, 0.1902, 0.7602], ["P", "8f", 0.0209, 0.2983, 0.6306], ["H", "8f", 0.1084, 0.2673, 0.048], ["H", "8f", 0.1182, 0.3654, 0.4291], ["H", "8f", 0.1292, 0.0086, 0.977], ["H", "8f", 0.1469, 0.3644, 0.2728], ["H", "8f", 0.1693, 0.0098, 0.7494], ["H", "8f", 0.1733, 0.2676, 0.6647], ["H", "8f", 0.195, 0.206, 0.0247], ["H", "8f", 0.2051, 0.4311, 0.4081], ["H", "8f", 0.2336, 0.2111, 0.7979]], "relaxed_in": "r²SCAN+rVV10", "starting_structure": "a measured one from the Crystallography Open Database"}, "values": {"filled_shells": {"Pb 6s": {"electrons_per_atom": 1.9, "centre_eV": -6.84, "lower_mark_eV": -8.4, "upper_mark_eV": -2.5}, "Pb 6p": {"electrons_per_atom": 1.7, "centre_eV": -1.63, "lower_mark_eV": -7.1, "upper_mark_eV": -0.3}, "C 2p": {"electrons_per_atom": 3.3, "centre_eV": -5.44, "lower_mark_eV": -10.4, "upper_mark_eV": -2.5}, "P 3p": {"electrons_per_atom": 3.1, "centre_eV": -2.84, "lower_mark_eV": -8.4, "upper_mark_eV": -0.4}, "H 1s": {"electrons_per_atom": 0.6, "centre_eV": -5.29, "lower_mark_eV": -8.0, "upper_mark_eV": -3.6}}, "shares_within_0.3_eV_of_the_valence_band_top_percent": {"C 2p": 42, "P 3p": 36, "Pb 6p": 16, "H 1s": 1, "the rest": 5}, "shares_within_0.3_eV_of_the_conduction_band_bottom_percent": {"Pb 6p": 60, "P 3p": 23, "C 2p": 7, "H 1s": 2, "the rest": 8}, "shares_of_the_highest_filled_state_percent": {"P 3p": 61, "C 2p": 19, "Pb 6p": 17, "the rest": 2}, "shares_of_the_lowest_empty_state_percent": {"Pb 6p": 60, "P 3p": 21, "C 2p": 7, "H 1s": 3, "the rest": 9}}, "ground_state": {"method": "r²SCAN+rVV10", "program": "our DFT code", "energy_above_hull_meV_per_atom": 129, "magnetic_order": "none"}, "notes_on_the_results": {"notes": ["Energies are from the valence-band top, and states are counted down to −12 eV, or −17 for Pb 6s, Pb 6p, C 2p and P 3p. A shell may have gaps between its marks, so its centre is a mean and needn't be a level. Weight in a distant band can pull a mark far out, and the centre too.", "The remaining notes are on the crystal's structure and ground state.", "Its volume ends 5% smaller than in the measured structure from which it began. The calculation leaves out thermal and zero-point expansion."]}, "run_times": {"this_property": ["Our DFT code, r²SCAN+rVV10 single point with density of states (62 atoms, 75 k-points, 600-point k-mesh for the density of states): 2.1 min on 16 vCPUs (AMD EPYC)."]}}